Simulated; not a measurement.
{"formula": "CrFeRuGa", "space_group": "Imm2", "property": "Bader charges", "method": {"name": "r²SCAN, with Bader's analysis of the density", "program": "our DFT code", "known_error": "In our tests on over 100 crystals, our DFT code's and VASP's mean charges of an element differed by 0.01 e in the median, and by about 0.3 e at most, in perchlorates, where our DFT code's match a calculation with all the electrons."}, "notes": ["A Bader charge is not an oxidation state: in a salt it's usually smaller, and in an alloy it also counts how the atoms share the space.", "Our own script averages the atoms' charges, and gives any maximum of the density on a bond between two like atoms of a non-metal or metalloid to those atoms.", "Electrons between the atoms, as in an electride, count as an atom's unless the density has a maximum there.", "The remaining notes are on the crystal's structure and ground state.", "r²SCAN puts the magnetic metals Cr, Fe and Co too low in energy beside many of their compounds, so one that has been made can seem unstable, most of all where that element is among its competing phases.", "r²SCAN can give a metal moments that are too large, or that the real one lacks, and can choose the wrong order."], "caution": "The crystal's structure or ground state is in some doubt; see the notes after the results.", "structure": {"cell": {"a": 3.518, "b": 3.888, "c": 7.796}, "sites": [["Cr", "2a", 0, 0, 0], ["Fe", "2b", 0, 0.5, 0.2568], ["Ru", "2b", 0, 0.5, 0.7544], ["Ga", "2a", 0, 0, 0.5078]], "relaxed_in": "r²SCAN", "starting_structure": "a calculated one from the Open Quantum Materials Database"}, "values": {"mean_charges_e": {"Cr": 0.67, "Fe": 0.18, "Ru": -0.82, "Ga": -0.04}, "mean_basin_volumes_Å3": {"Cr": 10.8, "Fe": 11.8, "Ru": 17.4, "Ga": 13.2}}, "ground_state": {"method": "r²SCAN", "program": "our DFT code", "energy_above_hull_meV_per_atom": 112, "magnetic_order": "ferrimagnetic"}, "notes_on_the_results": {"notes": ["The remaining notes are on the crystal's structure and ground state.", "The crystal's relaxation began in space group F-43m with 4 atoms in the primitive cell, and didn't keep that symmetry.", "The ground state leaves out spin–orbit coupling, which is strong on Ru, and can change or remove the moments, and with them the order and any gap."]}, "run_times": {"this_property": ["Our DFT code, r²SCAN single point with Bader charges (4 atoms, 2,000 k-points, spin-polarised): 2.3 min on 4 vCPUs (Intel Xeon)."]}}